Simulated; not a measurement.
{"formula": "BiTeSe", "space_group": "C2/m", "property": "orbital make-up of the electronic states", "method": {"name": "r²SCAN+rVV10, with Löwdin's projections of the states", "program": "our DFT code", "known_error": "In our tests on 61 crystals, our DFT code and VASP agreed within 0.05 eV on a centre and 1 point on a share nine times in ten, but another choice of orbitals often changes a share by 10 to 60% of itself, and typically moves a centre by 0.1 eV, or by 0.3 for an early metal's d and 0.7 for a metal's p."}, "notes": ["Our DFT code projects the states on free atoms' orbitals, made orthogonal by Löwdin's method, and our own script averages over energy, so counts and shares are approximate.", "A shell's centre is the mean energy of the middle 80% of its filled states, over all its element's atoms, and its marks are the means around their 10% and 90% points. Its count includes its share of the bonds, so a formally empty shell has one too.", "Energies are from the valence-band top, and states are counted down to −17 eV. A shell may have gaps between its marks, so its centre is a mean and needn't be a level. Weight in a distant band can pull a mark far out, and the centre too.", "The shares of the highest filled and the lowest empty state are means over any states that are degenerate with them. Those within 0.3 eV can differ, since a flatter band nearby can outweigh that state.", "The rest of the states lies in shells that aren't named, such as most elements' outer s, or in no orbital, as between the atoms.", "These states are calculated without spin–orbit coupling, which would split Bi 6p, Se 4p and Te 5p, and could mix or swap the make-up of the band edges.", "The remaining notes are on the crystal's structure and ground state.", "The ground state's two gaps alone don't show whether spin–orbit coupling has inverted the bands.", "Without spin–orbit coupling, the gap in r²SCAN+rVV10 of a compound of Pb, Bi or Po can be far wider than the real one, as it is in PbTe and Bi₂Te₃.", "With spin–orbit coupling a gap in r²SCAN+rVV10 is usually too narrow, unless the bands are inverted, so it needn't be nearer the real one than the gap without."], "values": {"filled_shells": {"Bi 6s": {"electrons_per_atom": 1.9, "centre_eV": -10.66, "lower_mark_eV": -13.6, "upper_mark_eV": -5.0}, "Bi 6p": {"electrons_per_atom": 2.5, "centre_eV": null, "lower_mark_eV": null, "upper_mark_eV": -1.5}, "Te 5s": {"electrons_per_atom": 1.9, "centre_eV": -10.98, "lower_mark_eV": -12.6, "upper_mark_eV": -7.2}, "Te 5p": {"electrons_per_atom": 4.2, "centre_eV": -2.53, "lower_mark_eV": -5.7, "upper_mark_eV": -0.6}, "Se 4p": {"electrons_per_atom": 4.5, "centre_eV": -2.41, "lower_mark_eV": -5.2, "upper_mark_eV": -0.7}}, "shares_within_0.3_eV_of_the_valence_band_top_percent": {"Te 5p": 54, "Se 4p": 32, "Bi 6p": 8, "Bi 6s": 4, "Te 5s": 1, "the rest": 2}, "shares_within_0.3_eV_of_the_conduction_band_bottom_percent": {"Bi 6p": 37, "Te 5p": 35, "Se 4p": 11, "Te 5s": 6, "Bi 6s": 4, "the rest": 7}, "shares_of_the_highest_filled_state_percent": {"Te 5p": 75, "Se 4p": 15, "Bi 6p": 8, "the rest": 2}, "shares_of_the_lowest_empty_state_percent": {"Bi 6p": 39, "Te 5p": 34, "Se 4p": 7, "Te 5s": 7, "Bi 6s": 4, "the rest": 9}}, "structure": {"cell": {"a": 11.314, "b": 4.32, "c": 9.125, "beta": 123.33}, "sites": [["Bi", "4i", 0.2113, 0, 0.1636], ["Te", "4i", 0.1356, 0, 0.5383], ["Se", "4i", 0.4224, 0, 0.111]], "relaxed_in": "r²SCAN+rVV10", "starting_structure": "a calculated one from the Alexandria database"}, "ground_state": {"method": "r²SCAN+rVV10", "program": "our DFT code", "energy_above_hull_meV_per_atom": 43, "magnetic_order": "none"}, "notes_on_the_results": {"notes": ["Part of Bi 6p lies far down, among the s bands, which pull its lower mark down to −10.0 eV, and can pull its centre too, which comes out at −3.67 eV, so neither is given as a value."]}, "run_times": {"this_property": ["Our DFT code, r²SCAN+rVV10 single point with density of states (6 atoms, 8×8×8 k-mesh, 14×14×14 k-mesh for the density of states): 39 s on 16 vCPUs (AMD EPYC)."]}}